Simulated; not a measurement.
{"formula": "C24H22N4O6", "space_group": "P-1", "property": "effective masses", "method": {"name": "r²SCAN+rVV10 without spin–orbit coupling or phonons, as the bare bands' conductivity masses, averaged over each edge's carriers at 300 K", "program": "The DFT code and BoltzTraP2 26.3.1"}, "notes": ["A carrier's mass is the harmonic mean over directions.", "The distance to the next band is the least at one k-point, among the states within 0.1 eV of the edge.", "A density-of-states mass gives the effective density of states at 300 K, and can lie under the conductivity mass where a band isn't parabolic.", "Values are capped at 50 mₑ. A heavier mass is only rough, and the interpolation's noise can make it far too light.", "Coordinates of k are in the reciprocal axes of the conventional cell.", "The remaining notes are on the crystal's structure and ground state.", "In a crystal of molecules, the gap in r²SCAN+rVV10 was typically 35 to 45% narrower than by G₀W₀ in our tests."], "structure": {"cell": {"a": 5.559, "b": 9.122, "c": 10.744, "alpha": 67.89, "beta": 84.58, "gamma": 86.18}, "sites": [["C", "2i", 0.0079, 0.0358, 0.05], ["C", "2i", 0.1577, 0.9107, 0.7544], ["C", "2i", 0.1719, 0.9824, 0.8451], ["C", "2i", 0.2049, 0.1253, 0.0468], ["C", "2i", 0.2134, 0.1972, 0.138], ["C", "2i", 0.256, 0.342, 0.5576], ["C", "2i", 0.2714, 0.4019, 0.657], ["C", "2i", 0.3378, 0.7274, 0.2959], ["C", "2i", 0.3508, 0.7881, 0.3952], ["C", "2i", 0.4453, 0.2468, 0.5301], ["C", "2i", 0.475, 0.3688, 0.7318], ["C", "2i", 0.4959, 0.4261, 0.8422], ["H", "2i", 0.0966, 0.3668, 0.5012], ["H", "2i", 0.1199, 0.4728, 0.6776], ["H", "2i", 0.1805, 0.7525, 0.2381], ["H", "2i", 0.2063, 0.5831, 0.7873], ["H", "2i", 0.204, 0.8599, 0.4191], ["H", "2i", 0.2914, 0.9177, 0.6724], ["H", "2i", 0.3277, 0.0536, 0.8309], ["H", "2i", 0.2815, 0.2202, 0.3893], ["H", "2i", 0.3559, 0.1436, 0.972], ["H", "2i", 0.358, 0.271, 0.1376], ["H", "2i", 0.3283, 0.5661, 0.9379], ["O", "2i", 0.0342, 0.256, 0.3176], ["O", "2i", 0.3424, 0.6292, 0.0779], ["O", "2i", 0.4364, 0.1866, 0.4347], ["N", "2i", 0.0316, 0.1809, 0.2349], ["N", "2i", 0.3311, 0.5344, 0.8555]], "relaxed_in": "r²SCAN+rVV10", "starting_structure": "a measured one from the Crystallography Open Database"}, "values": {"electron_mass_mₑ": 4.4, "electron_masses_by_direction_mₑ": {"along a": 1.7, "at 5° from b": 13, "at 5° from the normal to the ab plane": "over 50"}, "electron_density_of_states_mass_mₑ": 4.7, "effective_density_of_conduction_states_at_300_K_per_cm3": 2.5e+20, "conduction_bottom_at": "zone-boundary point k = (0.5, 0.5, 0.5)", "distance_to_the_next_conduction_band_eV": 1.06, "hole_mass_mₑ": 22, "hole_masses_by_direction_mₑ": {"at 10° from c": 11, "at 9° from the normal to the bc plane": 28, "at 3° from the normal to the ac plane": "over 50"}, "hole_density_of_states_mass_mₑ": 11, "effective_density_of_valence_states_at_300_K_per_cm3": 9.5e+20, "valence_top_at": "Γ", "distance_to_the_next_valence_band_eV": 0.22}, "ground_state": {"method": "r²SCAN+rVV10", "program": "dft", "energy_above_hull_meV_per_atom": 239, "magnetic_order": "none"}, "notes_on_the_results": {"notes": ["Electrons, whose edge lies at the zone-boundary point k = (0.5, 0.5, 0.5): 1.72 mₑ along a, 13.3 at 5° from b and 54 at 5° from the normal to the ab plane, with a harmonic mean of 4.43. Their density-of-states mass, with all bands and valleys, is 4.69 mₑ. At the edge's own wavevector, the next band lies 1.34 eV higher. Among the states within 0.1 eV of the edge, that vertical distance falls to about 1.06 eV.", "Holes, whose edge lies at Γ: 10.7 mₑ at 10° from c, 28.0 at 9° from the normal to the bc plane and 99 at 3° from the normal to the ac plane, with a harmonic mean of 21.6. Their density-of-states mass, with all bands and valleys, is 11.3 mₑ. At the edge's own wavevector, the next band lies 0.35 eV lower. Among the states within 0.1 eV of the edge, that vertical distance falls to about 0.22 eV.", "The remaining notes are on the crystal's structure and ground state.", "Its volume ends 7% smaller than in the measured structure from which it began. The calculation leaves out thermal and zero-point expansion."], "on_the_method": {"known_error": "We have no test on crystals of molecules or on bands as narrow as its electrons' and holes', whose masses depend strongly on the functional, and whose real carriers often hop as small polarons."}}, "run_times": {"this_property": ["r²SCAN+rVV10 single point with band energies, 4 runs (56 atoms, 24 k-points): from 15 s (bands at 58 k-points) to 40 s (bands at 320 k-points) on 16 vCPUs, summing to 1.9 min.", "BoltzTraP2, band interpolation and Boltzmann transport (56 atoms, 4 bands, 298 irreducible k-points): 4 s on 4 vCPUs (Intel Xeon).", "Together these used 31 vCPU-minutes."]}}